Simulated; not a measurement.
{"formula": "Cu4GaGe", "space_group": "Cmcm", "property": "Bader charges", "method": {"name": "r²SCAN, with Bader's analysis of the density", "program": "our DFT code", "known_error": "In our tests on over 100 crystals, our DFT code's and VASP's mean charges of an element differed by 0.01 e in the median, and by about 0.3 e at most, in perchlorates, where our DFT code's match a calculation with all the electrons."}, "notes": ["Sites are numbered by element in the order of the structure's list, and are given only where an element's atoms differ by 0.05 e or more.", "A Bader charge is not an oxidation state: in a salt it's usually smaller, and in an alloy it also counts how the atoms share the space.", "Our own script averages the atoms' charges, and gives any maximum of the density on a bond between two like atoms of a non-metal or metalloid to those atoms.", "Electrons between the atoms, as in an electride, count as an atom's unless the density has a maximum there."], "values": {"mean_charges_e": {"Cu": -0.05, "Ga": 0.29, "Ge": -0.07}, "charges_of_unlike_sites_e": {"Cu1": 0.02, "Cu2": 0.0, "Cu3": -0.12}, "mean_basin_volumes_Å3": {"Cu": 12.2, "Ga": 15.6, "Ge": 15.4}}, "structure": {"cell": {"a": 3.668, "b": 17.198, "c": 5.054}, "sites": [["Cu", "4a", 0, 0, 0], ["Cu", "4c", 0, 0.423, 0.25], ["Cu", "8f", 0, 0.1508, 0.5026], ["Ga", "4c", 0, 0.2727, 0.25], ["Ge", "4c", 0, 0.5791, 0.25]], "relaxed_in": "r²SCAN", "starting_structure": "a calculated one from the Alexandria database"}, "ground_state": {"method": "r²SCAN", "program": "our DFT code", "energy_above_hull_meV_per_atom": 71, "magnetic_order": "none"}, "run_times": {"this_property": ["Our DFT code, r²SCAN single point with Bader charges (12 atoms, 560 k-points): 87 s on 4 vCPUs (Intel Xeon)."]}}